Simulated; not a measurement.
{"step": "CH3OH* → CH2OH* + H*", "face": "Pt(111)", "about": "Part of a network of reactions for the thermal atomic layer deposition of Pt on itself. The slab was cut from the crystal at rev-vdW-DF2's lattice (a = 3.954 Å), and is 6.8 Å thick, with its lowest 50% of atoms held. In rev-vdW-DF2's tests of this slab with Cl, CO and an adatom, a finer k-mesh than the energies' moved an energy of adsorption by up to 0.02 eV (1.5%), a wider cell (where the site was the same) by 0.03 eV (1.7%), and more held layers by 0.04 eV (2.7%), where the percentages are of those energies' mean size.", "method": "Plane-wave PAW DFT in our DFT code. rev-vdW-DF2 made the structures and vibrations, from starts that learned potentials proposed, and r²SCAN+rVV10, optB88-vdW and RPBE are single points on those structures. optB88-vdW is close kin to rev-vdW-DF2, so their agreement shows little, and RPBE has no dispersion, so it binds large fragments too weakly. A star marks what is adsorbed. Each fragment is alone in its cell on a clean face, where a film that grows is crowded and rough. Energies are electronic, with no zero-point energy unless they say so. The slab is Pt76, with its lowest 38 atoms held, in a cell of 1.29 nm² by 25 Å, with a dipole correction. Its k-mesh is 2×2 shifted for structures and 3×3 shifted for energies, which are extrapolated from a Gaussian smearing of 0.2 eV. Each energy had a search for lower electronic states. rev-vdW-DF2's also tested for a magnet, and the other methods have spin only where it found one. Wavenumbers are with the slab held still, so by the reduced mass the stretch of a bond to one of its atoms is too low, by up to about half where that atom is much the lighter. Reactants and products are each at their lowest found, and apart, from runs that aren't among those timed here. Free molecules and solids were relaxed in rev-vdW-DF2 too, in cells and meshes of their own, and each method has one cutoff for them and the slab. Atoms count as bonded within 1.22 times the sum of their covalent radii plus 0.1 Å, and hollows of different stacking aren't told apart.", "search": "The learned potential PET-MAD began 18 scans and 40 guesses with the bonds half made, and refined the lowest, which it also tried at 24 other places. Another learned potential climbed from 32 copies of the lowest tops. DFT tried 3 of the lowest paths, and a lower one may exist. Moves between sites and conformers are taken to be faster than the step. One calculator jumped between all these structures, which is the likely cause of any warning on its trajectory's energy.", "known_errors": ["Against 15 barriers of small molecules on Ru, Rh, Ir and NiAl, derived from measurements (three are those of functionals that match molecular beams, one of them RPBE), the mean absolute error was 0.41 eV (46% of the mean size) in rev-vdW-DF2, 0.50 (55%) in r²SCAN+rVV10, 0.35 (39%) in optB88-vdW and 0.16 (18%) in RPBE. On average rev-vdW-DF2 put the 7 from the gas 0.56 eV (77%) too low, the 5 splittings on the surface 0.29 eV (31%) too low and the 3 recombinations 0.28 eV (22%) too high. In rev-vdW-DF2, 29 differences between them of over 0.2 eV (0.87 on average) were 58% off, and 86% had the right sign. So rev-vdW-DF2 missed our pass mark (0.2 eV and 25%, with differences under 50% off and 85% right in sign). RPBE met it. Trends between faces are barely tested. No measured case had a halogen, a precursor or a large ligand, or was on Mo or a silicide.", "A random 162 steps were searched again on PET-MAD alone, about three times as hard and from another seed. In rev-vdW-DF2 its top was over 0.1 eV lower (about 14% of a typical barrier) in 24, and that much higher in 11. Only 10 of the lower ones were converged saddles that lead to the products, and those were at most 0.5 eV lower.", "As a test of the program alone, VASP made r²SCAN+rVV10 single points on the same structures for 1099 steps of smaller fragments without spin. Its barriers differed from our DFT code's by a mean 0.004 eV (0.6% of their mean size), and by at most 0.03."], "outcome": "The top is a saddle that was converged on DFT's forces, with a negative curvature along its mode. DFT relaxations from its two sides gave the structures before and after it. Those could stop at 0.05 eV/Å, so either may be a shelf and no true minimum.", "top_above_the_reactants_eV": {"rev-vdW-DF2": 0.64, "r²SCAN+rVV10": 0.63, "optB88-vdW": 0.73, "RPBE": 0.71, "range": "0.10 eV, 15% of their mean size (0.10 eV without RPBE)"}, "top_above_the_free_molecule_eV": {"rev-vdW-DF2": 0.06, "r²SCAN+rVV10": -0.11, "optB88-vdW": 0.13, "RPBE": 0.77, "range": "0.88 eV, 329% of their mean size (0.24 eV without RPBE)", "signs": "differ"}, "reaction_energy_eV": {"rev-vdW-DF2": -0.27, "r²SCAN+rVV10": -0.37, "optB88-vdW": -0.17, "RPBE": -0.14, "range": "0.23 eV, 97% of their mean size (0.20 eV without RPBE)", "signs": "agree"}, "rates": {"about": "By transition-state theory, at kT/h over the highest in free energy of the top and the two sides, with no tunnelling, diffusion or count of equivalent paths. Where two fragments meet, a constant is per site, and is to be multiplied by both coverages. The adsorbate's atoms vibrate harmonically on a rigid slab, with imaginary modes and those under 50 cm⁻¹ raised to that, which understates the entropy of what is loosely bound.", "°C": [200, 300, 400], "forward": {"rev-vdW-DF2_zero_point_change_to_the_top_eV": -0.16, "rev-vdW-DF2_prefactor_over_the_top_at_300_°C_per_s": "3.5e+12", "log10_rate_constant_per_s": {"rev-vdW-DF2": [7.4, 8.4, 9.0], "r²SCAN+rVV10": [7.5, 8.4, 9.1], "optB88-vdW": [6.4, 7.5, 8.3], "RPBE": [6.6, 7.7, 8.4], "range": [1.1, 0.9, 0.8], "range_without_RPBE": [1.1, 0.9, 0.8]}}, "backward": {"rev-vdW-DF2_zero_point_change_to_the_top_eV": 0.0, "rev-vdW-DF2_prefactor_over_the_top_at_300_°C_per_s": "1.5e+13", "log10_rate_constant_per_s": {"rev-vdW-DF2": [3.5, 5.2, 6.4], "r²SCAN+rVV10": [2.5, 4.4, 5.7], "optB88-vdW": [3.4, 5.2, 6.4], "RPBE": [4.0, 5.6, 6.8], "range": [1.5, 1.2, 1.1], "range_without_RPBE": [1.0, 0.8, 0.7]}}, "from_the_gas": {"about": "Of an ideal gas that is trapped at every collision, and then either leaves or takes this step, on 15 sites a nm².", "collisions_per_site_and_s_at_10_Pa": [14000.0, 13000.0, 12000.0], "log10_chance_per_collision": {"rev-vdW-DF2": [-3.1, -3.0, -2.9], "r²SCAN+rVV10": [-1.2, -1.5, -1.6], "optB88-vdW": [-3.8, -3.6, -3.4], "RPBE": [-10.6, -9.2, -8.2], "range": [9.4, 7.7, 6.6], "range_without_RPBE": [2.6, 2.1, 1.8]}}}, "in_rev-vdW-DF2": {"apart": {"CH3OH*": "O to 1 Pt", "CH2OH*": "C to 1 Pt", "H*": "H to 3 Pt"}, "along_the_path": {"before": {"eV_against_the_top_on_the_structures_mesh": -0.65, "parting_C1–H2_Å": 1.1, "bonded": "O to 1 Pt"}, "top": {"eV_against_the_top_on_the_structures_mesh": 0.0, "parting_C1–H2_Å": 1.53, "bonded": "C to 1 Pt; H to 1 Pt"}, "after": {"eV_against_the_top_on_the_structures_mesh": -0.75, "parting_C1–H2_Å": 2.61, "bonded": "C to 1 Pt; H to 2 Pt"}}, "at_the_top": {"bonds_to_the_slab_Å": {"C1–Pt(s)": [2.37], "H2–Pt(s)": [1.64]}, "own_bonds_Å": {"C1–H3": 1.1, "C1–H4": 1.1, "C1–O5": 1.36, "O5–H6": 0.99}, "bader_charge_e": 0.26, "bader_charges_e": {"C1": 0.53, "H2": 0.06, "H3": 0.08, "H4": 0.09, "O5": -1.06, "H6": 0.56}, "work_function_eV": {"clean": 5.95, "with_it": 5.54}, "d_band_centre_of_the_bonded_atoms_when_clean_eV": -2.18, "largest_move_of_a_slab_atom_Å": 0.14, "wavenumbers_cm-1": "801i 46 73 88 180 321 513 534 766 1065 1123 1177 1345 1421 1881 2970 3041 3404", "structure_Å": "C1 0.00 0.00 2.50; H2 0.76 -0.82 1.46; H3 0.21 -0.89 3.11; H4 -1.08 0.18 2.41; O5 0.77 1.04 2.92; H6 0.51 1.85 2.42; Pt(s) 0.05 -0.16 0.14"}}, "notes": ["No barrier was sought between the gas and its adsorbed state."], "run_times": ["a search for a fragment's poses with the learned potential PET-MAD (82 atoms): 348 s on 16 vCPUs (Intel Xeon).", "a search for a step's saddles with the learned potential PET-MAD (82 atoms): 1,814 s on 16 vCPUs (Intel Xeon).", "rev-vdW-DF2 search for a saddle and its ends in our DFT code, with the learned potential PET-MAD choosing the steps (82 atoms): 1,348 s on 16 vCPUs (Intel Xeon).", "rev-vdW-DF2 relaxation of a slab in our DFT code (76 atoms): 85 s on 16 vCPUs (Intel Xeon).", "rev-vdW-DF2 single point on a slab in our DFT code, with a search for lower electronic states, 3 runs (76 to 82 atoms): 26 to 609 s each on 16 vCPUs (AMD EPYC).", "r²SCAN+rVV10 single point on a slab in our DFT code, with a search for lower electronic states, 2 runs (76 to 82 atoms): 201 to 287 s each on 16 vCPUs (AMD EPYC).", "optB88-vdW single point on a slab in our DFT code, with a search for lower electronic states, 2 runs (76 to 82 atoms): 106 to 331 s each on 16 vCPUs (AMD EPYC, Intel Xeon).", "RPBE single point on a slab in our DFT code, with a search for lower electronic states, 2 runs (76 to 82 atoms): 77 to 88 s each on 16 vCPUs (Intel Xeon).", "searches for saddles and their ends with a learned potential, and not DFT (82 atoms): 12 s on one shared H100.", "rev-vdW-DF2 force constants of an adsorbate by finite differences in our DFT code (82 atoms): 957 s on 16 vCPUs (AMD EPYC)."]}